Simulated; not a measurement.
{"formula": "Ni2ScSbO6", "space_group": "R3", "property": "band gap", "method": {"name": "HSE06, without phonons or spin–orbit coupling, but for the values that name the coupling", "program": "dft", "known_error": "In our tests on 44 magnetic insulators of 3d metals, HSE06 missed the measured gap, mostly an edge of absorption, by 0.7 eV on average, and was usually too wide."}, "notes": ["The least direct gap is taken within one spin.", "HSE06's band edges were sought on its k-mesh, at points where the ground state's bands lie at or near their edges, and where its own levels pointed to a narrower gap. So a place that symmetry doesn't fix is usually taken from those bands, and is only rough.", "Excitations within a partly filled d shell can absorb light far below this gap.", "That is with the moments along c, and is only an estimate, since a magnet's band edges may be other states in the two methods.", "Coordinates of k are in the reciprocal axes of the conventional cell.", "The remaining notes are on the crystal's structure and ground state.", "r²SCAN+U can choose the wrong magnetic order, or give one to a crystal that really has none."], "structure": {"cell": {"a": 5.174, "c": 14.067}, "sites": [["Ni", "3a", 0, 0, 0], ["Ni", "3a", 0, 0, 0.4951], ["Sc", "3a", 0, 0, 0.2033], ["Sb", "3a", 0, 0, 0.6967], ["O", "9b", 0.0298, 0.3472, 0.7642], ["O", "9b", 0.0375, 0.6667, 0.269]], "relaxed_in": "r²SCAN+U (U = 2.4 eV on Ni)", "starting_structure": "a calculated one from the Materials Project"}, "values": {"band_gap_eV": 4.46, "gap_type": "between opposite spins", "valence_top_at": "near k = (0.52, −0.18, 0.13)", "conduction_bottom_at": "Γ", "least_direct_gap_eV": 4.5, "least_direct_gap_at": "Γ", "band_gap_with_spin_orbit_eV": 4.45, "sizes_of_the_largest_moments_within_atomic_spheres_μB": {"Ni": 1.7}}, "measured": ["Measured: ordered moment 1.87 μB (for Ni, in a helical model with equal moments, at 1.7 K, by neutron diffraction, on a powder).", "Measured: ordered moment 1.72 μB (for Ni, 4 K, neutron powder diffraction)."], "ground_state": {"method": "r²SCAN+U", "program": "dft", "energy_above_hull_meV_per_atom": 0, "band_gap_eV": 3.47, "band_gap_with_spin_orbit_eV": 3.46, "magnetic_order": "ferrimagnetic"}, "notes_on_the_results": {"notes": ["The valence top is in the spin of the positive moments, and the conduction bottom in the other.", "The gap with spin–orbit coupling is HSE06's, less the 0.01 eV that the coupling takes from the gap in r²SCAN+U on this structure.", "The remaining notes are on the crystal's structure and ground state.", "Its opposed Ni moments are equal, as in an antiferromagnet, and it counts as ferrimagnetic only because no symmetry relates their sites."]}, "run_times": {"this_property": ["HSE06 single point with band energies (10 atoms, 4×4×4 k-mesh, bands at 1 k-point, spin-polarised): 39 s on 16 vCPUs (AMD EPYC)."]}}